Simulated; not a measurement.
{"formula": "La2MgPd3Ga4", "space_group": "P-4m2", "property": "plasma frequency and Fermi velocity", "method": {"name": "r²SCAN", "program": "The DFT code and BoltzTraP2 26.3.1", "known_error": "In our tests on 28 metals, its plasma frequencies missed the measured ones by 13% in the median and were mostly too high, most of all in the magnets Fe and FeSn, at 1.7 and 2.6 times the measured."}, "notes": ["BoltzTraP2 interpolated the bands from 654 irreducible k-points. The sums over the Fermi surface are at 300 K, without spin–orbit coupling. The plasma frequency is Drude's, unscreened. All electrons are taken to have one mean free path λ, which isn't calculated. Correlations that make electrons heavier are left out."], "structure": {"cell": {"a": 4.302, "c": 10.955}, "sites": [["La", "2g", 0, 0.5, 0.2634], ["Mg", "1a", 0, 0, 0], ["Pd", "1b", 0.5, 0.5, 0], ["Pd", "2g", 0, 0.5, 0.6258], ["Ga", "1c", 0.5, 0.5, 0.5], ["Ga", "1d", 0, 0, 0.5], ["Ga", "2g", 0, 0.5, 0.8547]], "relaxed_in": "r²SCAN", "starting_structure": "a calculated one from the Alexandria database"}, "values": {"plasma_frequency_eV": 4.21, "rms_fermi_velocity_1e5_m_per_s": 4.72, "resistivity_times_mean_free_path_1e-16_ohm_m2": 13.9, "lowest_plasma_frequency_eV": 2.63, "highest_plasma_frequency_eV": 4.81, "resistivity_times_mean_free_path_along_best_axis_1e-16_ohm_m2": 10.8, "resistivity_times_mean_free_path_along_worst_axis_1e-16_ohm_m2": 33.5}, "ground_state": {"method": "r²SCAN", "program": "dft", "energy_above_hull_meV_per_atom": 61, "magnetic_order": "none"}, "notes_on_the_results": {"notes": ["The plasma frequency is 4.81 eV in the ab plane and 2.63 along c, with a root mean square of 4.21. On their own k-mesh, these sums have 0.62 states per eV and atom at the Fermi level.", "The resistivity times λ is 10.8 × 10⁻¹⁶ Ω m² in the ab plane and 33.5 along c, with a harmonic mean of 13.9."]}, "run_times": {"this_property": ["r²SCAN single point with band energies (10 atoms, 256 k-points, bands at 50 k-points): 25 s on 4 vCPUs (AMD EPYC).", "r²SCAN single point with band energies, 6 runs (10 atoms, 256 k-points): from 13 s (bands at 105 k-points) to 38 s (bands at 320 k-points) on 16 vCPUs (AMD EPYC), summing to 2.5 min.", "BoltzTraP2, band interpolation and Boltzmann transport, 4 runs (10 atoms, 9 bands): from 4 s (50 irreducible k-points) to 8 s (654 irreducible k-points) on 4 vCPUs (AMD EPYC), summing to 22 s.", "Together these used 42 vCPU-minutes."]}}